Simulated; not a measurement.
{"title": "NF₃ breaking its N–F bond, on bare Ir(111)", "sort": "an etchant's dissociation", "process": "chemical etching, by neutral molecules or atoms in a vacuum, with no ions, light or solvent", "equation": "the surface + NF₃(g) → F (on 1 Ir) + NF₂ (on 1 Ir)", "notation": "A star marks an atom that is bound to the rest of the solid, a dot a dangling bond, and (g) one molecule or atom in the gas.", "surface": "bare Ir(111).", "molecules": ["NF₃, nitrogen trifluoride"], "series": [{"series": "A molecule breaks one of its bonds on a bare surface (the surface: bare Ir(111))", "what_changes": "the etchant", "here": "NF₃"}, {"series": "A molecule breaks one of its bonds on a bare surface (the etchant: NF₃)", "what_changes": "the surface and its site", "here": "bare Ir(111)"}], "method": {"slab": "The slab was cut from the bulk crystal, with 4 atomic layers. The lowest 2 are held at the bulk's places. For this record DFT relaxed all but the 32 held atoms of the slab's 64 (Ir₆₄), in a periodic cell of 10.84 by 10.84 Å at 120° (1.02 nm²) that is 22.5 Å high.", "dft": "Plane-wave PAW DFT, with a cutoff of 570 eV (around which the plane waves fade out), a 3×3 mesh of k-points shifted from Γ by 0.5 and 0.5 of a step, Gaussian smearing of 0.2 eV and a dipole correction. Each gas is one molecule in a box, at the same cutoff. Structures were converged on r²SCAN+rVV10's own forces, to 0.03 eV/Å unless a doubt says otherwise, by our optimiser, in which a learned potential only chooses the next point. Each energy is then a single point with a search for lower electronic states, magnetic ones included. The values in rev-vdW-DF2 and RPBE are such single points on r²SCAN+rVV10's structures, and not those methods' own minima or saddles. RPBE has no dispersion term, so can put a state that dispersion binds, as it does a large adsorbed molecule, far too high.", "search": "Paths were searched with the potential PET-MAD (PET-MAD-S 1.6, learned from r²SCAN without spin), with D3(BJ) added. From 2 choices of reacting atoms it relaxed 102 poses with the bonds half made, tried to climb from 16 of them to saddles, and drove the bonds from 10 other starts, and found 10 paths, repeats included. The choices were of these sorts: with only F drawn to Ir; with F drawn to Ir and N to Ir. 3 of the lowest paths were then tried in DFT. The record gives one that runs downhill from the gas if there is one, and otherwise the lowest, preferring those without side reactions. Each saddle has a negative curvature in DFT, and was followed down on both sides. A lower path, or another reaction altogether, may exist. Any barrier between the gas and the path's start wasn't searched for in DFT. Beside those counts, a second search from 40 new starts, with another learned potential, offered DFT no further path. The lowest product was sought from poses of the whole gas, and then by 640 relaxations in another learned potential, with the fragments set down at random sites or as in like cases' products. DFT relaxed 4 of the forms that those searches gave. The times that are listed leave out those searches' runs on the potentials.", "zero_point_terms": "They are harmonic, from the vibrations of 5 atoms at and around the reacting bonds, with all the others held.", "warnings": "The optimiser's points go through the program's interface for dynamics, which can warn of a trajectory's energy whenever the search jumps to an unrelated structure. A real change of electronic state at a given structure shows against its single point, and is then listed as a doubt."}, "known_errors": ["This sort of step hasn't been checked against measurements. Where 17 saddles from the same search were set against experiments, mostly for small molecules on silicon and metals, r²SCAN+rVV10's energy from the gas was off by 0.38 eV on average (70% of their mean size), and too low in 16. In a related check of 14 measured bonds of H, O, Cl and I atoms to metals, r²SCAN+rVV10 overbound by a mean 12% (28% in the four with a halogen), where RPBE erred by 5%.", "In a random 44 steps with a whole barrier, a harder search from another seed moved that by a mean 0.04 eV (3%), and lowered no highest saddle by over 0.05 eV, but in two it found only a barrier 0.3 or 0.5 eV (5 or 48%) higher. Of eight with a partial or stray path, it lowered one by 1.05 eV (75% of those barriers' mean). Of 11 with no barrier, it gave a saddle in one. ", "Energies are electronic ones, extrapolated to no smearing, with no zero-point, thermal or entropy terms and no spin–orbit coupling. They hold for this slab and coverage, and the slab's size wasn't varied for this case.", "In tests on other adsorbates, a slab of six planes bound them more strongly than this one, by a mean 0.11 eV in r²SCAN+rVV10 (5% for CO)."], "reacting_bonds": {"mechanism_searched": "One N–F bond parts. The halves were drawn towards open atoms of the surface, but are free to end anywhere, or to part further.", "site_and_mechanism": "with only F drawn to Ir", "bonds_to_break": ["F66–N65"], "pairs_that_the_search_drew_together": ["Ir49–F66"]}, "outcome": "One saddle was found on the path. The lowest product found with no other bond of the gas parted is F (on 1 Ir) + NF₂ (on 2 Ir).", "values": [{"quantity": "barrier", "definition": "The energy of the saddle less that of the path's start.", "eV": {"r²SCAN+rVV10": 0.1, "rev-vdW-DF2": 0.03, "RPBE": 0.06}, "agreement": "The slab's 2 methods with dispersion span 0.07 eV.", "zero_point_term_to_add_eV": {"r²SCAN+rVV10": -0.03}}, {"quantity": "saddle's energy from the gas", "definition": "The energy of the saddle less that of the reactants apart. It's negative where the saddle lies below the gas's level.", "eV": {"r²SCAN+rVV10": -0.38, "rev-vdW-DF2": -0.22, "RPBE": 0.55}, "agreement": "The slab's 2 methods with dispersion agree on the sign, and span 0.16 eV, or 42% of r²SCAN+rVV10's value. RPBE, without dispersion, has the opposite sign to r²SCAN+rVV10.", "zero_point_term_to_add_eV": {"r²SCAN+rVV10": -0.02}}, {"quantity": "reverse barrier", "definition": "The energy of the saddle less that of the path's end.", "eV": {"r²SCAN+rVV10": 1.75, "rev-vdW-DF2": 1.62, "RPBE": 1.6}, "agreement": "The slab's 2 methods with dispersion span 0.13 eV, or 7% of r²SCAN+rVV10's value.", "zero_point_term_to_add_eV": {"r²SCAN+rVV10": 0.01}}, {"quantity": "largest rise", "definition": "Each method's own largest rise from one state to a later one, between the reactants and the products, among the states that it calculated. In r²SCAN+rVV10 it's from the path's start to the saddle.", "eV": {"r²SCAN+rVV10": 0.1, "rev-vdW-DF2": 0.03, "RPBE": 0.55}, "agreement": "The slab's 2 methods with dispersion span 0.07 eV.", "zero_point_term_to_add_eV": {"r²SCAN+rVV10": -0.03}}, {"quantity": "adsorption energy", "definition": "The energy of the path's start less that of the reactants apart. It's negative where the gas binds, before it reacts. Only places near the reacting sites were searched.", "eV": {"r²SCAN+rVV10": -0.49, "rev-vdW-DF2": -0.25, "RPBE": 0.48}, "agreement": "The slab's 2 methods with dispersion agree on the sign, and span 0.24 eV, or 49% of r²SCAN+rVV10's value. RPBE, without dispersion, has the opposite sign to r²SCAN+rVV10.", "zero_point_term_to_add_eV": {"r²SCAN+rVV10": 0.01}}, {"quantity": "reaction energy", "definition": "The energy of the path's end less that of the reactants apart. It's negative where the step releases energy. The product is the minimum in which this path ends, and may not be the lowest.", "eV": {"r²SCAN+rVV10": -2.14, "rev-vdW-DF2": -1.85, "RPBE": -1.06}, "agreement": "The slab's 2 methods with dispersion agree on the sign, and span 0.29 eV, or 14% of r²SCAN+rVV10's value. RPBE, without dispersion, has the same sign as r²SCAN+rVV10.", "zero_point_term_to_add_eV": {"r²SCAN+rVV10": -0.03}}, {"quantity": "reaction energy to the lowest product found", "definition": "The energy of the same bond's splitting, to the lowest product of a separate search over sites and conformers, which a learned potential proposed and DFT relaxed. No path to that product was calculated. This case's series take this value. In it N65 is bonded to F67, F68, Ir62 and Ir50; F66 is bonded to Ir49.", "eV": {"r²SCAN+rVV10": -2.43, "rev-vdW-DF2": -2.09, "RPBE": -1.18}, "agreement": "The slab's 2 methods with dispersion agree on the sign, and span 0.34 eV, or 14% of r²SCAN+rVV10's value. RPBE, without dispersion, has the same sign as r²SCAN+rVV10."}], "rate_constants": {"about": "log₁₀ of rates in s⁻¹ over one saddle at one site, by harmonic transition-state theory. Each takes its method's energies, and r²SCAN+rVV10's quantum vibrations of the atoms that the zero-point terms cover, with those under 50 cm⁻¹ raised to that. The spread is that of the methods with dispersion. It isn't the whole error, since tunnelling, other paths, anharmonic motion and the other atoms' entropy are left out. None is given where a barrier is too low for the theory, or from a molecule that the method binds by under 3kT. They haven't been checked against measurements, and aren't rates of growth or etching.", "tables": [{"of": "From the gas over the saddle. It's for a free site and an ideal gas at 1 Torr, and holds while adsorbed molecules mostly desorb again. None is given where they would mostly fill the site.", "rates": [{"celsius": 25, "log10_per_second": {"r²SCAN+rVV10": null, "rev-vdW-DF2": 4.6, "RPBE": -8.4}}, {"celsius": 250, "log10_per_second": {"r²SCAN+rVV10": 4.8, "rev-vdW-DF2": 3.2, "RPBE": -4.2}, "spread_in_decades": 1.6}, {"celsius": 600, "log10_per_second": {"r²SCAN+rVV10": 3.6, "rev-vdW-DF2": 2.7, "RPBE": -1.7}, "spread_in_decades": 0.9}]}, {"of": "From the path's start over the saddle. The molecule can desorb instead, so this doesn't rank gases by how readily they react.", "rates": [{"celsius": 25, "log10_per_second": {"r²SCAN+rVV10": 11.2, "rev-vdW-DF2": null, "RPBE": null}}, {"celsius": 250, "log10_per_second": {"r²SCAN+rVV10": 11.9, "rev-vdW-DF2": null, "RPBE": null}}, {"celsius": 600, "log10_per_second": {"r²SCAN+rVV10": 12.3, "rev-vdW-DF2": null, "RPBE": null}}]}, {"of": "Backwards from the path's end over the saddle.", "rates": [{"celsius": 25, "log10_per_second": {"r²SCAN+rVV10": -17.8, "rev-vdW-DF2": -15.6, "RPBE": -15.2}, "spread_in_decades": 2.2}, {"celsius": 250, "log10_per_second": {"r²SCAN+rVV10": -5.0, "rev-vdW-DF2": -3.7, "RPBE": -3.5}, "spread_in_decades": 1.3}, {"celsius": 600, "log10_per_second": {"r²SCAN+rVV10": 1.8, "rev-vdW-DF2": 2.5, "RPBE": 2.7}, "spread_in_decades": 0.7}]}]}, "states": {"about": "All of these are r²SCAN+rVV10's, unless a key names another method. An atom's number is its place in the cell, and a bonded neighbour is any atom within about 1.3 times the sum of the covalent radii, which at a saddle can be a mere contact. Energies count from the surface before the step, with any arriving gas far away. An imaginary wavenumber is from DFT's curvature along a direction that the optimiser's model gave, so its size is a lower limit. Where a molecule has no bound empty level, its LUMO is a state of its box. A d band's centre is taken from 10 eV below the Fermi level to 5 eV above. The dipole is the whole cell's, and is positive where its positive end is on top.", "in_order": [{"state": "the surface before the step", "is": "a minimum", "bonded_neighbours_Å": {"Ir49": "9 Ir at 2.68 to 2.71"}, "bader_charges_e": {"Ir49": -0.07}, "work_function_eV": 5.63, "d_band_centres_from_the_fermi_level_eV": {"Ir49": -2.39}, "dipole_e_Å": 0.01}, {"state": "the arriving gas", "is": "a molecule of NF₃", "lengths_Å": {"F66–N65": 1.38}, "bonded_neighbours_Å": {"N65": "F67 1.38, F68 1.38, F66 1.38", "F66": "N65 1.38"}, "bader_charges_e": {"N65": 0.88, "F66": -0.29}, "homo_lumo_gap_eV": {"r²SCAN+rVV10": 8.08}}, {"state": "the path's start", "is": "a minimum", "energy_eV": -0.49, "lengths_Å": {"F66–N65": 1.4, "Ir49–F66": 3.22}, "bonded_neighbours_Å": {"Ir49": "9 Ir at 2.66 to 2.74", "N65": "F67 1.40, F68 1.40, F66 1.40, Ir54 2.02", "F66": "N65 1.40"}, "bader_charges_e": {"Ir49": -0.06, "N65": 0.7, "F66": -0.27, "sum over the atoms from the gas": -0.12}, "work_function_eV": 5.35, "dipole_e_Å": 0.17, "other_bonds_since_the_reactants": "Ir54–N65 formed"}, {"state": "the saddle", "is": "a saddle", "energy_eV": -0.38, "lengths_Å": {"F66–N65": 1.62, "Ir49–F66": 2.77}, "imaginary_wavenumber_per_cm": 241, "bonded_neighbours_Å": {"Ir49": "9 Ir at 2.66 to 2.74", "N65": "F67 1.38, F68 1.38, F66 1.62, Ir54 1.92", "F66": "N65 1.62"}, "bader_charges_e": {"Ir49": 0.01, "N65": 0.59, "F66": -0.37, "sum over the atoms from the gas": -0.31}, "work_function_eV": 5.61, "dipole_e_Å": 0.02, "other_bonds_since_the_reactants": "Ir54–N65 formed"}, {"state": "the path's end", "is": "a minimum", "energy_eV": -2.14, "lengths_Å": {"F66–N65": 2.85, "Ir49–F66": 1.94}, "bonded_neighbours_Å": {"Ir49": "F66 1.94, 9 Ir at 2.69 to 2.76", "N65": "F67 1.42, F68 1.42, Ir54 1.99", "F66": "Ir49 1.94"}, "bader_charges_e": {"Ir49": 0.34, "N65": 0.3, "F66": -0.58, "sum over the atoms from the gas": -0.98}, "work_function_eV": 6.19, "dipole_e_Å": -0.31, "other_bonds_since_the_reactants": "Ir54–N65 formed"}]}, "structures": {"about": "Positions in Å of the reacting groups and the atoms that hold them, with the vacuum along +z. The minima and saddles are r²SCAN+rVV10's. The slab is periodic in its plane, so two bonded atoms may be printed a cell apart.", "the path's start": "Ir49 -0.02 6.24 12.56; Ir54 1.36 8.61 12.74; N65 1.36 8.61 14.76; F66 0.75 7.53 15.41; F67 2.60 8.63 15.40; F68 0.72 9.68 15.40", "the saddle": "Ir49 -0.01 6.25 12.57; Ir54 1.36 8.61 12.76; N65 1.25 8.45 14.67; F66 0.46 7.12 15.15; F67 2.38 8.28 15.43; F68 0.55 9.36 15.42", "the path's end": "Ir49 -0.01 6.26 12.62; Ir54 1.39 8.64 12.70; N65 1.38 8.69 14.69; F66 -0.02 6.21 14.56; F67 2.68 8.47 15.19; F68 1.15 10.01 15.16"}, "run_times": ["search for the step's paths with the learned potential PET-MAD and D3(BJ) (68 atoms): 483 s on 16 vCPUs (AMD EPYC).", "starts for a second search with the learned potential PET-MAD and D3(BJ) (68 atoms): 198 s on 8 vCPUs (Intel Xeon).", "searches for saddles and their ends with a learned potential, and not DFT (68 atoms): 14 s on one shared H100.", "r²SCAN+rVV10 relaxation, with the learned potential PET-MAD choosing the steps, 6 runs (64 to 68 atoms): 159 to 621 s each on 16 vCPUs (AMD EPYC, AMD EPYC 9755, Intel Xeon 6975P-C).", "r²SCAN+rVV10 single point, with a search for lower electronic states, 9 runs (64 to 68 atoms): 849 to 1,271 s each on 16 vCPUs (AMD EPYC, AMD EPYC 9755, Intel Xeon).", "r²SCAN+rVV10 relaxation of a molecule in the DFT code, with the learned potential PET-MAD choosing the steps (4 atoms): 17 s on 8 vCPUs (AMD EPYC).", "r²SCAN+rVV10 single point of a molecule in the DFT code, with a search for lower electronic states (4 atoms): 14 s on 8 vCPUs (AMD EPYC).", "r²SCAN+rVV10 search for saddles and their ends in the DFT code, with the learned potential PET-MAD choosing the steps (68 atoms): 3,411 s on 16 vCPUs (AMD EPYC).", "rev-vdW-DF2 single point, with a search for lower electronic states, 2 runs (64 to 68 atoms): 379 to 562 s each on 16 vCPUs (AMD EPYC 9755, Intel Xeon).", "RPBE single point, with a search for lower electronic states, 2 runs (64 to 68 atoms): 352 to 560 s each on 16 vCPUs (AMD EPYC, AMD EPYC 9755).", "rev-vdW-DF2 single point of a molecule in the DFT code, with a search for lower electronic states (4 atoms): 11 s on 8 vCPUs (AMD EPYC).", "RPBE single point of a molecule in the DFT code, with a search for lower electronic states (4 atoms): 6 s on 8 vCPUs (AMD EPYC).", "rev-vdW-DF2 single points on 3 structures in the DFT code, with a search for lower electronic states (68 atoms): 1,875 s on 16 vCPUs (Intel Xeon).", "RPBE single points on 3 structures in the DFT code, with a search for lower electronic states (68 atoms): 1,952 s on 16 vCPUs (Intel Xeon).", "r²SCAN+rVV10 force constants by finite differences in the DFT code, 4 runs (64 to 68 atoms): 279 to 2,001 s each on 16 vCPUs (AMD EPYC, Intel Xeon).", "r²SCAN+rVV10 force constants by finite differences in the DFT code (4 atoms): 47 s on 8 vCPUs (AMD EPYC)."]}